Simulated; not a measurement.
{"formula": "FeAl", "space_group": "P4/mmm", "property": "the elastic constants, and the bulk, shear and Young's moduli, in a hybrid", "method": {"name": "small strains in a hybrid, starting from the crystal as relaxed in r²SCANh", "program": "dft", "run_in": "r²SCANh", "as_run": ["There are no reliable elastic constants in r²SCANh. By its stresses some strain costs next to nothing, or lowers the energy. That shows little in a magnet with next to no gap, since in our tests of HSE06 this calculation made 3 of 14 such crystals seem unstable, bcc Fe and fcc Ni among them."], "in_general": "The crystal is strained slightly along each independent direction, in the hybrid that relaxed it and its own magnetic order. Each cell's atoms are relaxed on a coarse k-mesh, and r²SCAN's change of stress on a fine one corrects for that, except in a magnetic or correlated insulator, or where a strain nearly closes r²SCAN's gap. The moduli are Hill's means at 0 K. The DFT code relaxes the crystal and each strained cell's atoms, and gives the stresses. Our own scripts combine them and fit the constants."}, "caution": "Some of these results are doubtful; see the notes after them.", "values": {"bulk_modulus_in_GPa": null, "shear_modulus_in_GPa": null, "Young's_modulus_in_GPa": null}, "structure": {"cell": {"a": 3.126, "c": 2.691}, "sites": [["Fe", "1a", 0, 0, 0], ["Al", "1d", 0.5, 0.5, 0.5]], "relaxed_in": "r²SCANh", "starting_structure": "a measured one from the Crystallography Open Database"}, "notes_on_the_results": {"notes": ["There are no reliable elastic constants in r²SCANh. By its stresses some strain costs next to nothing, or lowers the energy. That shows little in a magnet with next to no gap, since in our tests of HSE06 this calculation made 3 of 14 such crystals seem unstable, bcc Fe and fcc Ni among them.", "A linear fit to the stresses all the same gives, in GPa, C₁₁ = 107, C₁₂ = 162, C₁₃ = 74.4, C₃₃ = 292, C₄₄ = 87.3, C₆₆ = 148 (atoms relaxed under strains of about 2%, x along a and y in the plane of a and b). By those the crystal would be mechanically unstable. These numbers may be far off, and don't count as results."]}, "run_times": {"this_calculation": ["r²SCAN relaxation in a fixed cell for the elastic constants, 5 runs (4 atoms, 7,803 k-points, spin-polarised, 1 step): 14 to 57 s each on 16 vCPUs, summing to 3.2 min.", "r²SCANh relaxation in a fixed cell for the elastic constants, 5 runs (4 atoms, 432 k-points, spin-polarised, 1 step): 92 s to 2.4 min each on 16 vCPUs (Intel Xeon), summing to 9.8 min.", "r²SCAN single point for the elastic constants, 9 runs (4 atoms, spin-polarised): from 6 s (432 k-points) to 15 s (686 k-points) on 4 vCPUs (Intel Xeon), summing to 88 s.", "r²SCAN single point for the elastic constants, 5 runs (4 atoms, 7,803 k-points, spin-polarised): 11 to 38 s each on 16 vCPUs, summing to 1.8 min.", "r²SCANh single point for the elastic constants, 4 runs (4 atoms, 686 k-points, spin-polarised): 67 s to 2.6 min each on 16 vCPUs (AMD EPYC), summing to 6.4 min.", "Together these used 5.8 vCPU-hours."]}}